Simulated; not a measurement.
{"title": "Selective deposition: binding and first reactions of Al(iBu)₃ [triisobutylaluminium] on bare Ru(0001)", "notation": "A star marks what is bound to the surface. iBu is isobutyl.", "series": [{"series": "Selective deposition: Al(iBu)₃ [triisobutylaluminium] on each surface", "what_changes": "the surface"}, {"series": "Selective deposition: each precursor on bare Ru(0001)", "what_changes": "the precursor"}], "method": {"slab": "The slab was cut from the bulk crystal, with 4 atomic layers. The lowest 2 are held at the bulk's places. Its pattern was then repeated in a wider cell. For this record DFT relaxed all but the 50 held atoms of the slab's 100 (Ru₁₀₀), in a periodic cell of 13.49 by 13.49 Å at 120° (1.57 nm²) that is 30 Å high.", "dft": "Plane-wave PAW DFT, with a cutoff of 510 eV (around which the plane waves fade out), a 3×3 mesh of k-points shifted from Γ by 0.5 and 0.5 of a step, Gaussian smearing of 0.2 eV and a dipole correction. Each gas is one molecule in a box, at the same cutoff. Structures were converged on r²SCAN+rVV10's own forces, to 0.03 eV/Å unless a doubt says otherwise, by our optimiser, in which a learned potential only chooses the next point. Each energy is then a single point with a search for lower electronic states, magnetic ones included. The values in optB88-vdW, rev-vdW-DF2 and RPBE are such single points on r²SCAN+rVV10's structures, and not those methods' own minima or saddles. RPBE has no dispersion term, so can put a state that dispersion binds, as it does a large adsorbed molecule, far too high.", "search_for_poses": "Poses of the whole molecule were proposed by the learned potential PET-MAD-S 1.6.0 and another learned potential, from 240 starts and by brief heating. DFT relaxed 7 of the lowest. The bound state is the lowest that stayed whole, of those and of the reactions' own starts, and a lower one may exist.", "search_for_reactions": "The sorts of reaction were chosen by rule, from the molecule's groups and the face's sites. Each was searched with the potential PET-MAD (PET-MAD-S 1.6, learned from r²SCAN without spin), with D3(BJ) added, from many docked starts at a few sites of each kind and from the lowest poses, by climbing from half-made bonds and by driving them. DFT followed the likeliest paths of the likeliest sorts, going by their tops and by how firmly their products are held. A product is its own path's, and a lower one may lie at another site. A saddle has a negative curvature in DFT, and was followed down on both sides. No barrier was searched for between the gas, the bound state and a path's own start. A lower path, or another reaction altogether, may exist.", "warnings": "The optimiser's points go through the program's interface for dynamics, which can warn of a trajectory's energy whenever the search jumps to an unrelated structure. A real change of electronic state at a given structure shows against its single point, and is then listed as a doubt.", "states": "All of these are r²SCAN+rVV10's, unless a key names another method. An atom's number is its place in the cell, and a bonded neighbour is any atom within about 1.3 times the sum of the covalent radii, which at a saddle can be a mere contact. Energies count from the surface before the step, with any arriving gas far away. An imaginary wavenumber is from DFT's curvature along a direction that the optimiser's model gave, so its size is a lower limit. Where a molecule has no bound empty level, its LUMO is a state of its box. A d band's centre is taken from 10 eV below the Fermi level to 5 eV above. The dipole is the whole cell's, and is positive where its positive end is on top. Positions are those of the molecule and the atoms that hold it, with the vacuum along +z."}, "known_errors": ["This method's transition states missed our check against measurements: r²SCAN+rVV10 put 18 of 19, mostly of small molecules on silicon and metals, lower against the gas than experiments do, and was off by 0.38 eV on average (76% of their mean size, or 3.7 decades in a rate at 250 °C), and rev-vdW-DF2 by 0.30 eV (59%). A second check judged r²SCAN+rVV10's mean errors by pass marks that we fixed beforehand. Its measurements are mostly of small molecules, and its desorptions mostly of weakly bound ones, near 200 K. The 55 free-energy barriers to desorption from metals were 22% off, mostly too high, which passes, but is no better than guessing one value for all (rev-vdW-DF2 was 30% off, mostly too low, and misses). Without Au and Ag r²SCAN+rVV10's error is 32%, which would miss. The 31 on bare oxides and graphite were 18% off, which passes (rev-vdW-DF2 was 29% off, and misses). The 20 prefactors of desorption were 1.5 decades off, mostly too high, which only just passes, but is no better than guessing one value for all. The 16 free-energy barriers to a first reaction on metals were 26% off, mostly too low, which misses (rev-vdW-DF2 was 26% off, mostly too low, and misses). The 14 free-energy barriers to a layer's decomposition on metals were 51% off, mostly too high, which misses, and is no better than guessing one value for all (rev-vdW-DF2 was 50% off, and misses). The worst was four times too high, in a perfect layer that left its fragments no free site, and 3 more layers gave no value. The 10 chances that a precursor reacts at a collision were 4.2 decades off, too high in 8, which misses, and is no better than guessing one value for all (rev-vdW-DF2 was 4.0 decades off, too high in 8, and misses). About half of those references are our estimates from the dose that saturates a face, whereas the calculation is for its best site. The 12 chances that H₂ or CH₄ reacts at a collision with a metal were 1.6 decades off, too high in 12, which passes (rev-vdW-DF2 was 1.0 decades off, too high in 10, and passes). The 43 full layers' densities were 27% off, which misses. On metals the outcome was right for 42 of 43 molecules that react on heating, and 18 of 27 that leave whole, which misses. Another 5 of its slowest cases hadn't ended. No rate was checked for a precursor of Mo, Ru or Hf, on a native oxide, or for any precursor on a layer.", "In r²SCAN+rVV10, 39 bound states moved by 0.02 eV on average (1% of the binding), and by 0.2 eV at most. The tops of 34 fastest reactions moved by 0.11 eV (11% of the barrier): four were lower by 0.1 to 0.5 eV, and three were higher, the worst by 0.8 and 1.2 eV. Once a slower reaction's top fell by 0.5 eV, which made it the fastest. Both searches share their potentials and their rules for sites, so they can miss the same path.", "Outside the rates, energies are electronic ones, extrapolated to no smearing, with no zero-point, thermal or entropy terms and no spin–orbit coupling. They hold for this slab and coverage, and the slab's size wasn't varied for this case.", "The face is one ideal slab, without steps, defects or impurities other than any that its description names, and it carries one such molecule in each cell.", "These are calculated steps on ideal slabs, and no forecast of whether or where a film grows, even where the methods agree. A rule that we built on such steps called 22 of 50 published cases of selective deposition rightly (44%), where always saying “no selectivity” gets 25."], "binding": {"value": {"quantity": "adsorption energy, which is negative where it binds. With its sign turned it's the barrier to desorption, if none lies in the way of adsorption", "eV": {"r²SCAN+rVV10": -3.22, "optB88-vdW": -2.61, "rev-vdW-DF2": -2.63, "RPBE": 0.27}, "agreement": "The slab's 3 methods with dispersion agree on the sign, and span 0.61 eV, or 19% of r²SCAN+rVV10's value. RPBE, without dispersion, has the opposite sign to r²SCAN+rVV10."}, "relaxed_poses_above_the_lowest_in_r²SCAN+rVV10_eV": "0.00 (it reacted), 0.60, 0.60, 0.73, 0.74, 0.81, 0.91. These are the relaxations' own energies, before any search for a lower magnetic state.", "held_by": "3 bonds between its Al and the face's Ru and 2 bonds between its C and the face's Ru", "shortest_distances_Å": {"its Al to the face's Ru": 2.56, "its C to the face's Ru": 2.25}, "its_most_stretched_bond": "Al–C, by 16%", "states": {"the surface alone": {"bonded_neighbours_Å": {"Ru80": "9 Ru at 2.57 to 2.70", "Ru84": "9 Ru at 2.57 to 2.70"}, "bader_charges_e": {"Ru80": -0.06, "Ru84": -0.06}, "work_function_eV": 5.14, "d_band_centres_from_the_fermi_level_eV": {"Ru80": -1.65, "Ru84": -1.65}, "dipole_e_Å": 0.04}, "the free molecule": {"bonded_neighbours_Å": {"Al101": "C118 1.96, C105 1.97, C131 1.97"}, "bader_charges_e": {"Al101": 2.32}, "homo_lumo_gap_eV": {"r²SCAN+rVV10": 5.08}}, "the bound molecule": {"bonded_neighbours_Å": {"Ru80": "C105 2.25, Al101 2.60, 9 Ru at 2.66 to 2.77", "Ru84": "9 Ru at 2.55 to 2.78, Al101 2.56", "Al101": "H113 1.97, C118 2.01, C131 2.05, C105 2.29, Ru84 2.56, Ru80 2.60, Ru85 2.62"}, "bader_charges_e": {"Ru80": -0.11, "Ru84": -0.35, "Al101": 2.26, "sum over the atoms from the gas": 0.37}, "work_function_eV": 4.13, "dipole_e_Å": 0.91}}, "vibrations": {"method": "r²SCAN+rVV10, harmonic, with imaginary wavenumbers written as negative", "moving_atoms": "C12H27Al", "zero_point_energy_less_the_reactants_eV": -0.14, "wavenumbers_per_cm": [3092, 3091, 3088, 3085, 3082, 3076, 3075, 3074, 3068, 3054, 3036, 3027, 3019, 3009, 3000, 2997, 2994, 2952, 2933, 2931, 2906, 2855, 2818, 2741, 2626, 2550, 2512, 1488, 1486, 1485, 1482, 1482, 1477, 1467, 1464, 1461, 1450, 1444, 1415, 1413, 1410, 1399, 1397, 1391, 1378, 1373, 1370, 1363, 1346, 1319, 1306, 1305, 1271, 1267, 1245, 1206, 1192, 1184, 1178, 1174, 1161, 1159, 1133, 1075, 1065, 1060, 1028, 1018, 1000, 968, 963, 951, 947, 944, 942, 902, 901, 870, 827, 821, 810, 653, 629, 605, 571, 539, 493, 431, 423, 410, 393, 381, 371, 351, 319, 312, 299, 288, 266, 255, 246, 228, 211, 207, 199, 188, 155, 152, 138, 117, 106, 99, 92, 91, 84, 62, 55, 42, 40, 32]}, "positions_Å": "Ru80 14.87 0.75 12.43; Ru84 16.23 3.12 12.27; Ru85 13.45 3.13 12.39; Ru100 16.18 -1.57 12.30; Al101 14.98 2.45 14.40; C102 17.16 -0.23 15.53; C103 15.86 -0.85 15.06; C104 15.28 -1.80 16.10; C105 14.82 0.17 14.60; H106 17.91 -0.99 15.73; H107 17.58 0.46 14.79; H108 16.99 0.34 16.45; H109 16.15 -1.56 14.22; H110 14.40 -2.32 15.70; H111 14.97 -1.24 16.99; H112 16.01 -2.55 16.40; H113 14.72 0.84 15.50; H114 13.82 -0.29 14.61; C115 17.90 5.04 16.46; C116 16.76 4.67 15.52; C117 15.60 5.63 15.65; C118 16.35 3.20 15.66; H119 18.76 4.39 16.31; H120 18.22 6.07 16.30; H121 17.58 4.94 17.50; H122 17.17 4.80 14.48; H123 15.92 6.67 15.58; H124 14.84 5.48 14.86; H125 15.09 5.50 16.61; H126 15.93 3.06 16.68; H127 17.25 2.58 15.62; C128 12.54 1.81 16.94; C129 12.11 2.14 15.52; C130 10.70 2.72 15.54; C131 13.10 3.11 14.84; H132 11.86 1.08 17.40; H133 13.55 1.40 17.00; H134 12.52 2.71 17.56; H135 12.07 1.20 14.93; H136 10.33 2.94 14.52; H137 9.98 2.02 15.98; H138 10.67 3.66 16.09; H139 12.49 3.74 14.13; H140 13.41 3.89 15.54"}, "reactions": [{"sort": "scission of its Al–iBu bond", "equation": "Al(iBu)₃ → AlC₄H₉* + C₄H₉* + C₄H₉*, in which further bonds part too", "reacting_bonds": {"where_the_path's_search_began": "with the molecule's Al brought to a Ru atom bonded to nine Ru, and its C to a Ru atom bonded to nine Ru", "bonds_to_break": ["Al101–C118"], "pairs_that_the_search_drew_together": ["Al101–Ru76", "C118–Ru80"]}, "outcome": "No barrier was found along this path. DFT followed it downhill to the reacted state. It starts 0.05 eV below the reactants apart, with the gas's nearest atom 4.0 Å from one of the surface's. The product has a lower form, which a learned potential found and DFT relaxed, and the way to it wasn't calculated. The reaction energy is that form's.", "doubts": ["Some of these results are doubtful; see the notes after them."], "values": [{"quantity": "reaction energy with all the products on the surface, from the reactants apart", "eV": {"r²SCAN+rVV10": -4.05, "optB88-vdW": -3.23, "rev-vdW-DF2": -3.48, "RPBE": -0.7}, "agreement": "The slab's 3 methods with dispersion agree on the sign, and span 0.82 eV, or 20% of r²SCAN+rVV10's value. RPBE, without dispersion, has the same sign as r²SCAN+rVV10."}], "states": [{"state": "the path's start", "is": "no minimum, but the point from which DFT's free relaxation began, as the potential's search placed it", "energy_eV": -0.05, "lengths_Å": {"Al101–C118": 1.98, "Al101–Ru76": 4.92, "C118–Ru80": 5.0}}, {"state": "the path's end", "is": "a minimum", "energy_eV": -3.85, "lengths_Å": {"Al101–C118": 2.96, "Al101–Ru76": 2.57, "C118–Ru80": 2.2}, "bonded_neighbours_Å": {"Ru76": "C131 2.20, Al101 2.57, 9 Ru at 2.61 to 2.87", "Ru80": "C118 2.20, Al101 2.54, 9 Ru at 2.59 to 2.87", "Al101": "C105 1.98, Ru85 2.43, Ru80 2.54, Ru76 2.57", "C118": "H127 1.10, H126 1.17, C116 1.53, Ru80 2.20, Ru79 2.38"}, "bader_charges_e": {"Ru76": -0.21, "Ru80": -0.23, "Al101": 1.97, "C118": -0.28, "sum over the atoms from the gas": 0.6}, "work_function_eV": 4.1, "dipole_e_Å": 0.93, "other_bonds_since_the_reactants": "Ru76–C131, Ru77–H135, Ru79–C118, Ru79–H126, Ru80–Al101, Ru85–Al101, Ru97–C131, Ru97–H140 and 1 more formed, and Al101–C131 parted"}, {"state": "the settled product", "bonded_neighbours_Å": {"Ru76": "C131 2.32, 9 Ru at 2.59 to 2.74", "Ru80": "C118 2.32, 9 Ru at 2.59 to 2.76", "Al101": "C105 1.97, Ru94 2.53, Ru90 2.53, Ru89 2.54", "C118": "H127 1.12, H126 1.13, C116 1.53, Ru79 2.29, Ru80 2.32, Ru100 2.33"}, "bader_charges_e": {"Ru76": 0.05, "Ru80": 0.05, "Al101": 1.9, "C118": -0.35}, "work_function_eV": 4.02, "dipole_e_Å": 1.0}], "positions_Å": {"the settled product": "Ru76 12.13 0.77 12.33; Ru77 9.45 0.77 12.39; Ru79 17.53 0.79 12.34; Ru80 14.85 0.80 12.33; Ru89 14.88 5.43 12.31; Ru90 12.09 5.42 12.31; Ru94 13.48 7.84 12.32; Ru97 10.80 -1.56 12.33; Ru100 16.18 -1.54 12.38; Al101 13.48 6.23 14.27; C102 14.91 4.75 18.05; C103 14.47 4.72 16.58; C104 13.64 3.48 16.30; C105 13.69 6.00 16.21; H106 15.47 3.85 18.31; H107 15.54 5.62 18.25; H108 14.03 4.81 18.70; H109 15.37 4.67 15.96; H110 13.35 3.41 15.24; H111 12.71 3.49 16.89; H112 14.19 2.57 16.56; H113 14.23 6.89 16.58; H114 12.72 6.00 16.72; C115 14.97 -1.42 15.69; C116 16.22 -1.26 14.83; C117 17.51 -1.45 15.62; C118 16.21 0.06 14.07; H119 14.07 -1.30 15.07; H120 14.93 -2.42 16.14; H121 14.96 -0.67 16.48; H122 16.20 -2.21 14.15; H123 17.56 -2.44 16.07; H124 18.39 -1.33 14.97; H125 17.58 -0.70 16.42; H126 17.10 0.69 14.36; H127 15.33 0.69 14.38; C128 8.84 -0.37 15.64; C129 9.65 0.64 14.83; C130 10.14 1.82 15.67; C131 10.80 -0.02 14.06; H132 7.96 0.10 16.07; H133 8.51 -1.20 15.00; H134 9.46 -0.78 16.44; H135 8.85 1.13 14.15; H136 10.71 2.52 15.06; H137 9.30 2.36 16.11; H138 10.79 1.46 16.47; H139 11.78 0.45 14.36; H140 10.90 -1.10 14.37"}, "notes_on_the_results": {"doubts": ["By the path's end, Ru76–C131, Ru80–Al101, Ru85–Al101 and Ru97–C131 formed, and Al101–C131 parted too. The energies include that."]}}, {"sort": "scission of one of its C–H bonds", "equation": "Al(iBu)₃ → C₁₂H₂₆Al* + H*, by C–H scission", "reacting_bonds": {"where_the_path's_search_began": "at a C bonded to three C and one H, over one Ru atom", "bonds_to_break": ["C103–H109"], "pairs_that_the_search_drew_together": ["H109–Ru100", "C103–Ru100"]}, "outcome": "One saddle was found on the path. The product has a lower form, which a learned potential found and DFT relaxed, and the way to it wasn't calculated. The reaction energy is that form's.", "doubts": ["Some of these results are doubtful; see the notes after them."], "values": [{"quantity": "barrier, from the bound molecule to the highest saddle", "eV": {"r²SCAN+rVV10": 0.48, "optB88-vdW": 0.54, "rev-vdW-DF2": 0.45, "RPBE": 0.59}, "agreement": "The slab's 3 methods with dispersion span 0.09 eV, or 19% of r²SCAN+rVV10's value."}, {"quantity": "energy of the highest saddle, from the reactants apart", "eV": {"r²SCAN+rVV10": -2.74, "optB88-vdW": -2.07, "rev-vdW-DF2": -2.18, "RPBE": 0.86}, "agreement": "The slab's 3 methods with dispersion agree on the sign, and span 0.67 eV, or 24% of r²SCAN+rVV10's value. RPBE, without dispersion, has the opposite sign to r²SCAN+rVV10."}, {"quantity": "reaction energy with all the products on the surface, from the reactants apart", "eV": {"r²SCAN+rVV10": -3.63, "optB88-vdW": -2.81, "rev-vdW-DF2": -2.97, "RPBE": 0.32}, "agreement": "The slab's 3 methods with dispersion agree on the sign, and span 0.82 eV, or 23% of r²SCAN+rVV10's value. RPBE, without dispersion, has the opposite sign to r²SCAN+rVV10."}], "states": [{"state": "the saddle", "is": "a saddle", "energy_eV": -2.74, "lengths_Å": {"C103–H109": 1.54, "H109–Ru100": 1.64, "C103–Ru100": 2.33}, "imaginary_wavenumber_per_cm": 928, "bonded_neighbours_Å": {"Ru100": "H109 1.64, C103 2.33, 9 Ru at 2.63 to 2.74", "C103": "C102 1.52, C104 1.53, C105 1.53, Ru100 2.33", "H109": "Ru100 1.64"}, "bader_charges_e": {"Ru100": 0.07, "C103": -0.08, "H109": -0.05, "sum over the atoms from the gas": 0.28}, "work_function_eV": 4.19, "dipole_e_Å": 0.85, "other_bonds_since_the_reactants": "Ru80–Al101, Ru80–C105, Ru84–Al101, Ru85–Al101 and Ru85–C131 formed, and Al101–C105 parted"}, {"state": "the settled product", "bonded_neighbours_Å": {"Ru100": "H109 1.85, C103 2.18, 9 Ru at 2.64 to 2.78", "C103": "C105 1.51, C102 1.52, C104 1.53, Ru100 2.18", "H109": "Ru95 1.83, Ru100 1.85, Ru99 1.90"}, "bader_charges_e": {"Ru100": 0.17, "C103": -0.08, "H109": -0.27}, "work_function_eV": 4.14, "dipole_e_Å": 0.9}], "notes_on_the_results": {"doubts": ["Another proposed path, which might be lower, came to nothing in DFT. It reacted in another way first."]}}], "rates": {"about": "Rates are by transition-state theory, from each named method's energies on r²SCAN+rVV10's structures, with a value for each temperature. The spread is the range of the methods' logarithms. rev-vdW-DF2 and optB88-vdW are close kin, so their agreement shows little. Gases are ideal, with their translation, rigid rotation, symmetry number and spin. Calculated vibrations are r²SCAN+rVV10's harmonic ones, of the whole molecule and of the surface's light atoms that it engages. A small imaginary one counts as real, and any under 50 cm⁻¹ is raised to that. Estimated vibrations come from a rule of ours, which turns a gas's rigid motions into soft vibrations and is fitted to calculated ones, so their prefactors are only typical ones. On 919 calculated states, most of them outside that fit, it misses the free energy's thermal part by 12% on average (about 13-fold in a rate at 280 °C), and by far more with bulky ligands, so it's shifted to match a like calculated state where there is one. Every site is taken to cover 0.2 nm², to match the calculated one, to ignore its neighbours and to trap each molecule that strikes it while it's empty. Desorption follows from that by detailed balance. “At once” marks a constant over kT/h, about 10¹³ s⁻¹, where this theory fails and no spread is given. A reaction's rate is how fast an unreacted site is converted for good, if that were its only reaction. A product can fall back until its by-product leaves, or until a further step uses it up, which is assumed to take a second. Only the time that a site spends unreacted is counted, so a rate can exceed that step's. A reaction with no barrier, whose product lies below the bound molecule, is taken straight from the gas, with no wait as that molecule, so its rate is an upper limit. An H atom that splits off an arriving molecule on a metal is assumed not to return. The rate includes the wait for a molecule, so it can't exceed the collisions, and methods that all reach that limit may still differ on the barrier. Tunnelling, other conformers and a weakly bound molecule's free gliding are left out, so the spread isn't the whole error. These are single steps on an ideal face, and not rates of growth.", "celsius": [150, 250, 350, 450], "gas_pressure_Pa": 10, "log10_collisions_with_a_site_per_second": [4.3, 4.2, 4.2, 4.1], "the_whole_molecule": {"vibrations": "calculated", "entropy_of_adsorption_J_per_mol_K_at_250_C_and_1_bar": -234, "desorption": {"log10_prefactor_per_second_at_250_C": 20.2, "arrhenius_activation_energy_eV_at_250_C": {"r²SCAN+rVV10": 3.29, "rev-vdW-DF2": 2.7, "optB88-vdW": 2.67}, "log10_rate_constant_per_second": {"r²SCAN+rVV10": [-18.9, -11.4, -6.4, -2.7], "rev-vdW-DF2": [-11.9, -5.7, -1.6, 1.4], "optB88-vdW": [-11.6, -5.5, -1.4, 1.6], "spread": [7.3, 5.9, 5.0, 4.3]}}, "log10_share_of_sites_taken_if_it_did_not_react": {"r²SCAN+rVV10": [0.0, 0.0, 0.0, 0.0], "rev-vdW-DF2": [0.0, 0.0, 0.0, 0.0], "optB88-vdW": [0.0, 0.0, 0.0, 0.0], "spread": [0.0, 0.0, 0.0, 0.0]}}, "reactions": [{"equation": "Al(iBu)₃ → AlC₄H₉* + C₄H₉* + C₄H₉*, in which further bonds part too", "note": "No barrier was found on the path to its product, so its rate is an upper limit.", "vibrations": "calculated", "log10_chance_that_a_colliding_molecule_reacts_before_it_leaves": {"r²SCAN+rVV10": [0.0, 0.0, 0.0, 0.0], "rev-vdW-DF2": [0.0, 0.0, 0.0, 0.0], "optB88-vdW": [0.0, 0.0, 0.0, 0.0], "spread": [0.0, 0.0, 0.0, 0.0]}, "log10_rate_per_site_per_second_if_it_were_the_only_reaction": {"r²SCAN+rVV10": [4.3, 4.2, 4.2, 4.1], "rev-vdW-DF2": [4.3, 4.2, 4.2, 4.1], "optB88-vdW": [4.3, 4.2, 4.2, 4.1], "spread": [0.0, 0.0, 0.0, 0.0]}}, {"equation": "Al(iBu)₃ → C₁₂H₂₆Al* + H*, by C–H scission", "vibrations": "calculated and estimated", "over_its_transition_state_from_the_bound_molecule": {"log10_prefactor_per_second_at_250_C": 13.8, "log10_rate_constant_per_second": {"r²SCAN+rVV10": [8.9, 9.8, 10.5, 10.9], "rev-vdW-DF2": [9.2, 10.1, 10.7, 11.1], "optB88-vdW": [8.1, 9.2, 9.9, 10.5], "spread": [1.1, 0.9, 0.8, 0.6]}}, "log10_rate_per_site_per_second_if_it_were_the_only_reaction": {"r²SCAN+rVV10": [4.3, 4.2, 4.2, 4.1], "rev-vdW-DF2": [4.3, 4.2, 4.2, 4.1], "optB88-vdW": [4.3, 4.2, 4.2, 4.1], "spread": [0.0, 0.0, 0.0, 0.0]}}]}, "run_times": ["placing of the adsorbate's starts, by geometry alone: 14 s on 4 vCPUs (Intel Xeon).", "relaxations with a learned potential, and not DFT, 2 runs (140 atoms): 1 to 78 s each on one shared H100.", "anneals by molecular dynamics, and relaxations with a learned potential, and not DFT, 3 runs (140 atoms): 41 to 79 s each on one shared H100.", "search for poses with the learned potential PET-MAD-S 1.6.0 and D3 (140 atoms): 1,688 s on 16 vCPUs (Intel Xeon).", "r²SCAN+rVV10 relaxation, with the learned potential PET-MAD choosing the steps, 10 runs (100 to 140 atoms): 171 to 1,447 s each on 32 vCPUs (AMD EPYC, Intel Xeon).", "r²SCAN+rVV10 single point, with a search for lower electronic states, 9 runs (100 to 140 atoms): 963 to 3,451 s each on 32 vCPUs (AMD EPYC, Intel Xeon).", "r²SCAN+rVV10 relaxation of a molecule in the DFT code, with the learned potential PET-MAD choosing the steps (40 atoms): 83 s on 16 vCPUs (AMD EPYC).", "r²SCAN+rVV10 single point of a molecule in the DFT code, with a search for lower electronic states (40 atoms): 36 s on 16 vCPUs (AMD EPYC).", "search for the step's paths with the learned potential PET-MAD and D3(BJ), 2 runs (140 atoms): 3,704 to 5,495 s each on 16 vCPUs (AMD EPYC, Intel Xeon).", "r²SCAN+rVV10 search for saddles and their ends in the DFT code, with the learned potential PET-MAD choosing the steps, 2 runs (140 atoms): 5,801 to 5,836 s each on 32 vCPUs (AMD EPYC).", "rev-vdW-DF2 single point, with a search for lower electronic states, 5 runs (100 to 140 atoms): 439 to 1,485 s each on 32 vCPUs (AMD EPYC, Intel Xeon).", "optB88-vdW single point, with a search for lower electronic states, 5 runs (100 to 140 atoms): 438 to 942 s each on 32 vCPUs (AMD EPYC, Intel Xeon).", "RPBE single point, with a search for lower electronic states, 5 runs (100 to 140 atoms): 360 to 1,629 s each on 32 vCPUs (AMD EPYC, Intel Xeon).", "rev-vdW-DF2 single point of a molecule in the DFT code, with a search for lower electronic states (40 atoms): 41 s on 16 vCPUs (AMD EPYC).", "optB88-vdW single point of a molecule in the DFT code, with a search for lower electronic states (40 atoms): 54 s on 16 vCPUs (Intel Xeon).", "RPBE single point of a molecule in the DFT code, with a search for lower electronic states (40 atoms): 68 s on 16 vCPUs (Intel Xeon).", "rev-vdW-DF2 single points on 3 structures in the DFT code, with a search for lower electronic states (140 atoms): 3,375 s on 32 vCPUs (Intel Xeon).", "optB88-vdW single points on 3 structures in the DFT code, with a search for lower electronic states (140 atoms): 1,876 s on 32 vCPUs (Intel Xeon).", "RPBE single points on 3 structures in the DFT code, with a search for lower electronic states (140 atoms): 1,320 s on 32 vCPUs (AMD EPYC).", "r²SCAN+rVV10 force constants by finite differences in the DFT code, 6 runs (140 atoms): 4,353 to 13,573 s each on 32 vCPUs (AMD EPYC, Intel Xeon).", "r²SCAN+rVV10 force constants by finite differences in the DFT code (40 atoms): 2,478 s on 16 vCPUs (AMD EPYC)."]}